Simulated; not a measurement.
{"formula": "Ag2BeSnSe4", "space_group": "I-4", "property": "point defect", "of": {"defect": "Be on Sn's site"}, "method": {"name": "DD-RSH-CAM supercell at one k-point, with the atoms held where r²SCAN+rVV10 left them after a search in PBEsol, and corrected for its size", "program": "VASP 6.6.1, with our DFT code for the band gap and the permittivities, and pydefect 0.10.1 for the correction", "known_error": "This sort of defect wasn't checked systematically, but donors' levels deeper than 0.1 eV were 0.4 eV from measured ones on average, and anion vacancies' 0.2 eV."}, "notes": ["Charges from +2 to −2 were calculated, in a supercell of 48 atoms whose images lie 10.9 Å apart. There, at one mean-value k-point, away from Γ, VASP relaxed 13 defect structures with PBEsol, and then, with r²SCAN+rVV10, the best at each charge that the defect held. A relaxation stops, often at its first step in the second functional, once it is predicted to gain under 4 meV more in the first or 8 meV in the second, and that gain is counted. One that runs out of steps may have up to 50 meV left. The size correction (after Kumagai and Oba) uses a static permittivity of 10.9 to 11.1 by axis.", "Each charge's spin was chosen in PBEsol, at a k-point that splits degenerate levels, so a higher one may be the true one. Only the nearest neighbours are listed, so longer bonds may be left out.", "The remaining notes are on the crystal's structure and ground state.", "r²SCAN+rVV10 puts Cu's and Ag's filled d levels too high, so such a compound's gap is typically 0.6 to 1.1 eV too narrow, and can close."], "caution": "Some of these results are doubtful; see the notes after them.", "values": {"host_band_gap_eV": 1.77, "stable_charges": [0, -1, -2], "transition_levels": [{"charges": "0/-1", "above_valence_band_eV": null, "below_conduction_band_eV": null}, {"charges": "-1/-2", "above_valence_band_eV": null, "below_conduction_band_eV": null}]}, "structure": {"cell": {"a": 5.965, "c": 10.844}, "sites": [["Ag", "2a", 0, 0, 0], ["Ag", "2c", 0, 0.5, 0.25], ["Be", "2b", 0, 0, 0.5], ["Sn", "2d", 0, 0.5, 0.75], ["Se", "8g", 0.2159, 0.227, 0.6127]], "relaxed_in": "r²SCAN+rVV10", "starting_structure": "a calculated one from the Alexandria database"}, "ground_state": {"method": "r²SCAN+rVV10", "program": "our DFT code", "energy_above_hull_meV_per_atom": 15, "magnetic_order": "none"}, "notes_on_the_results": {"notes": ["VASP then ran DD-RSH-CAM on three of the defect's structures and on the perfect cell, with the atoms held. Those are the states that were stable in r²SCAN or might become so, and the hybrid hasn't tested any other charge. The valence-band top is the perfect cell's highest level, moved by r²SCAN's step from its k-point to the true top, and the gap of 1.8 eV is DD-RSH-CAM's by our DFT code. These values leave out spin–orbit coupling, which narrows the ground state's gap by 0.04 eV. DD-RSH-CAM's share of exact exchange falls from 100% at short range to 12% at long range, which is the inverse of the crystal's electronic permittivity, and is half way between at 0.4 Å.", "A carrier that is widely spread in r²SCAN isn't shown to be localised in the hybrid. In so small a cell its exchange with itself and the size correction then make its level too deep, so that isn't settled. In our tests such acceptors came out 0.15 to 0.35 eV deeper than measured.", "As the Fermi level rises through the gap, the defect's charge goes from 0 to −1, then −2. (0/−1) isn't settled, and came out 0.44 eV above the valence-band top and 1.33 eV below the conduction-band bottom. (−1/−2) isn't settled, and came out 0.75 eV above the valence-band top and 1.02 eV below the conduction-band bottom. No positive state was found to be stable in the gap.", "Counting from the valence-band top, the study from r²SCAN+rVV10's energies, in HSE06's gap of 1.4 eV, has (0/−1) at 0.11 eV; (−1/−2) at 0.42 eV. That puts (0/−1) 1.32 eV and (−1/−2) 1.02 eV below HSE06's conduction-band bottom. Not all of that study's levels are settled.", "At a charge of −2, it has 4 Se at 2.26 Å, where Sn had 4 Se at 2.56 Å. At a charge of −1, with one unpaired electron and 44% of the atoms' spin on four Se, it has 4 Se at 2.26 Å, where Sn had 4 Se at 2.56 Å. At a charge of 0, with two unpaired electrons and 42% of the atoms' spin on four Se, it has 4 Se at 2.26 Å, where Sn had 4 Se at 2.56 Å."]}, "run_times": {"this_property": ["Our DFT code, r²SCAN DFPT permittivity and Born charges with their ground state (8 atoms, 128 k-points, 9×9×9 k-mesh for the density and further k-points of its own for the field's response): 70 s on 16 vCPUs (AMD EPYC).", "Our DFT code, RPA@r²SCAN dielectric matrix at one q-point with its ground state (8 atoms, 4 k-points, 805 empty bands, 150 eV screening cutoff): 19 s on 16 vCPUs (AMD EPYC).", "Our DFT code, DD-RSH-CAM single point (8 atoms, 75 k-points): 50 s on 16 vCPUs (AMD EPYC).", "Our DFT code, DD-RSH-CAM's screened stand-in single point with band energies (8 atoms, 75 k-points, bands at 2 k-points): 63 s on 16 vCPUs (AMD EPYC).", "Our DFT code, r²SCAN single point, 2 runs (8 atoms): 10 s (4×4×4 k-mesh) and 19 s (200 k-points) on 4 vCPUs (AMD EPYC).", "Our DFT code, r²SCAN single point with band energies, 3 runs (8 atoms): from 12 s (5×5×5 k-mesh, bands at 4 k-points) to 32 s (128 k-points, bands at 97 k-points) on 4 vCPUs (AMD EPYC), summing to 59 s.", "Our DFT code, HSE06 single point with band energies (8 atoms, 75 k-points, bands at 2 k-points): 68 s on 16 vCPUs (AMD EPYC).", "Our DFT code, r²SCAN DFPT Γ-point phonons, permittivity and Born charges with their ground state (8 atoms, 128 k-points, 9×9×9 k-mesh for the density and further k-points of its own for the field's response): 1.9 min on 16 vCPUs (AMD EPYC).", "pydefect, finite-size charge corrections, 16 runs: 2 to 3 s each on 4 vCPUs, summing to 34 s.", "Its runs, timed or not, include those on the perfect crystal, and the semilocal search for the defect's structures."]}}